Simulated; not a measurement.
{"formula": "ScCo2Al", "space_group": "Pmma", "property": "optical response and colour of a metal", "method": {"name": "r²SCAN", "program": "dft", "known_error": "In our tests on 21 metals, its reflectance near 633 nm missed the measured one by 4 percentage points in the median, but by 19 to 28 in copper, TiN and AuAl₂, and in an earlier test by 38 in VN."}, "notes": ["The spectrum is that of independent particles, without local fields or spin–orbit coupling. The free electrons' damping isn't calculated, but taken as 0.1 eV. The transitions between bands are smeared by 0.1 eV, and their lifetimes, which would smooth peaks and dips, are left out.", "A reflectance is a flat surface's at normal incidence, and the colour is that of its mirror reflection in daylight. They and ε are means over polarisations. The film is free-standing and has that mean ε, and the sunlight is AM1.5G. The sphere is far smaller than the wavelength, and a value for a range is a mean over photon energy.", "These are the figures of the magnetic order that is given, and can change much with that order. The plasma energy and colour can be far off if the moments are false.", "The lowest plasmon is taken as the first energy at which ε₁ rises through zero with an ε₂ under 2, or under 5 if that zero is sharp. The strongest peak of energy loss can lie far higher. Over 8 eV ε₁ often grazes zero, so the plasmon can be many eV wide, and another zero could have counted. Its energy hasn't been tested against measurement.", "The remaining notes are on the crystal's structure and ground state.", "r²SCAN puts the magnetic metals Cr, Fe and Co too low in energy beside many of their compounds, so one that has been made can seem unstable, most of all where that element is among its competing phases.", "r²SCAN can give a metal moments that are too large, or that the real one lacks, and can choose the wrong order."], "caution": "The crystal's structure or ground state is in some doubt; see the notes after the results.", "values": {"unscreened_plasma_energy_of_free_electrons_eV": 3.35, "least_unscreened_plasma_energy_over_polarisations_eV": 2.6, "polarisation_of_plasmon_and_onset": "along b", "lowest_plasmon_eV": 14.55, "interband_onset_eV": null, "reflectance_percent": {"450 nm": 55, "550 nm": 57, "633 nm": 56, "650 nm": 56}, "permittivity_at_633_nm": {"ε1": -0.2, "ε2": 23}, "interband_ε2": {"0.5 eV": 76, "0.75 eV": 59, "1 eV": 41, "1.25 eV": 29, "1.5 eV": 26, "2 eV": 23, "3 eV": 15, "5 eV": 7.1}, "plasmonic_quality_−ε1/ε2_at_633_nm": 0.01, "colour_CIELAB": {"L*": 80, "a*": -1, "b*": 1, "C*": 1}, "sunlight_absorbed_by_an_opaque_piece_percent": 40, "daylight_through_a_10_nm_film_percent": 21, "width_of_hyperbolic_range_eV": 0.0, "absorption_of_a_small_sphere_in_water_um2_per_um3": {"400 to 700 nm": 14, "700 to 1350 nm": 4.8}, "mean_interband_ε2_from_800_to_2500_nm": 44}, "structure": {"cell": {"a": 4.662, "b": 3.96, "c": 6.484}, "sites": [["Sc", "2e", 0.25, 0, 0.3059], ["Co", "2b", 0, 0.5, 0], ["Co", "2e", 0.25, 0, 0.8864], ["Al", "2f", 0.25, 0.5, 0.6459]], "relaxed_in": "r²SCAN", "starting_structure": "a guess, made by putting other elements into a known structure and scaling its cell"}, "ground_state": {"method": "r²SCAN", "program": "dft", "energy_above_hull_meV_per_atom": 95, "magnetic_order": "ferromagnetic", "kind_of_order_is_decided_in_this_method": false}, "notes_on_the_results": {"notes": ["The free electrons' plasma energy is 3.35 eV (3.4 along a, 3.9 along b and 2.6 along c). The plasmon is given for light polarised along b, where the crystal conducts best. With the transitions between bands, the lowest plasmon lies at 14.55 eV, where that polarisation's ε₁ rises through zero and ε₂, with the free electrons' part, is 0.78.", "For light polarised along b, the ε₂ of the transitions between bands is already over 1 at 0.3 eV, the lowest energy that is looked at, so no onset is given. A clear window, in which it stays under 1 just above the plasmon, is looked for only where the plasmon lies under 5 eV.", "At 633 nm, by axis, ε is 1.2 + 30i along a, −2.4 + 19i along b and 0.58 + 20i along c. Depending on the polarisation, it reflects 59% along a, 55% along b and 53% along c, a contrast of 6 points.", "The absorption of a small sphere of it in water has no strong, clear peak between 0.5 and 5 eV, but rises to 71 μm² per μm³ by 5 eV. The sphere's plasmon needs ε₁ near −3.5 and a small ε₂.", "From 1.28 eV to 2.68 eV, ε₁ is negative for one polarisation and positive for another, and that is the widest of several such stretches. But to count as hyperbolic it has to be larger in size than ε₂ in both, and no such range is 0.05 eV wide. Within that stretch it comes nearest at 1.60 eV, where ε is 6.1 + 28i along a, −8.4 + 25i along b and 0.92 + 25i along c.", "The remaining notes are on the crystal's structure and ground state.", "Another structure of this formula, one from the Materials Project in space group Fm-3m, lies 90 meV per atom below the crystal.", "The magnetic order is undecided, since the lowest states are too close to rank with confidence."]}, "run_times": {"this_property": ["r²SCAN single point with independent-particle optics (8 atoms, 756 k-points, 378-point k-mesh for the optics, 119 bands, k·p interpolation between the k-points, spin-polarised): 84 s on 16 vCPUs (Intel Xeon)."]}}